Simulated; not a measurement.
{"formula": "CeOCl", "space_group": "P4/nmm", "property": "electronic permittivity and Born charges", "method": {"name": "HSE06 perturbation theory, with the ions held, on the structure from r²SCAN+U (U = 1 eV on Ce), in its magnetic order and averaged over that order's domains", "program": "dft", "known_error": "In our tests of HSE06 on 15 magnetic insulators, beside four in which it gave no value or didn't finish, the electronic permittivity was typically 6% from the measured one, and no crystal's mean error was much over 10%, except in two compounds of Eu, whose values were 20 and 51% too high."}, "notes": ["The indices and the reflectance, at normal incidence, hold well below the gap and above the vibrations, and the polarisability is by Clausius and Mossotti's relation. A single permittivity is a mean over directions, and the single index and the reflectance follow from the mean electronic permittivity. The principal indices are listed lowest first, and the birefringence is their spread.", "Tensors have x along a and y in the plane of a and b, and a Born tensor is that of the atom at its site's listed position, with a row for each direction of the field.", "The structure's stability wasn't tested in HSE06.", "The remaining notes are on the crystal's structure and ground state.", "In our tests on UO₂, CeO₂ and CeF₃, the gap in r²SCAN+U was about 1 to 3 eV too narrow (against the measured gaps in Chen and Kaltsoyannis, J. Phys. Chem. C 126, 11426, 2022; Lukens et al., Chemical Science, 2023; and Itoh et al., Journal of Luminescence, 2009).", "r²SCAN+U can choose the wrong magnetic order, or give one to a crystal that really has none."], "caution": "Some of these results are doubtful; see the notes after them.", "values": {"electronic_permittivity": 3.98, "refractive_index": 1.99, "principal_refractive_indices": [1.955, 2.014, 2.014], "birefringence": 0.059, "reflectance_below_the_gap": 0.11, "electronic_polarisability_Å3_per_formula_unit": 6.82, "electronic_permittivity_tensor": [[4.06, 0, 0], [0, 4.06, 0], [0, 0, 3.82]], "born_charges_e": [{"site": "Ce", "mean": 4.1, "tensor": [[4.33, 0, 0], [0, 4.33, 0], [0, 0, 3.62]]}, {"site": "O", "mean": -2.71, "tensor": [[-2.97, 0, 0], [0, -2.97, 0], [0, 0, -2.18]]}, {"site": "Cl", "mean": -1.39, "tensor": [[-1.36, 0, 0], [0, -1.36, 0], [0, 0, -1.44]]}]}, "structure": {"origin_choice": 2, "cell": {"a": 4.078, "c": 6.897}, "sites": [["Ce", "2c", 0.25, 0.25, 0.1738], ["O", "2a", 0.75, 0.25, 0], ["Cl", "2c", 0.25, 0.25, 0.6318]], "relaxed_in": "r²SCAN+U (U = 1 eV on Ce)", "starting_structure": "a measured one from the Crystallography Open Database"}, "ground_state": {"method": "r²SCAN+U", "program": "dft", "energy_above_hull_meV_per_atom": 0, "magnetic_order": "ferromagnetic", "kind_of_order_is_decided_in_this_method": false}, "notes_on_the_results": {"notes": ["Where the gap without exact exchange is narrow or closed, as it is here, HSE06's electronic permittivity can be far off.", "The remaining notes are on the crystal's structure and ground state.", "The magnetic order is undecided, since the lowest states are too close to rank with confidence.", "The gap depends on the order: in r²SCAN+U and on the same k-points, another state, with opposed spins and no net moment, has a gap that is 0.09 eV wider.", "An order of the f orbitals strains the crystal by up to 0.3% and shifts atoms by up to 0.01 Å, which is averaged out in the structure that is given."]}, "run_times": {"this_property": ["HSE06 single point (6 atoms, 64 k-points, spin-polarised): 52 s on 16 vCPUs (AMD EPYC).", "HSE06 DFPT permittivity and Born charges with their ground state (6 atoms, 64 k-points, spin-polarised): 1.7 h on 32 vCPUs (AMD EPYC).", "Together these used 54 vCPU-hours."]}}